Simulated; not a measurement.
{"formula": "Na2Ta4O11", "space_group": "R-3c", "property": "relaxed structure and ground state", "method": {"name": "r²SCAN+rVV10", "program": "dft", "spin_orbit_shift_from": {"band gap": "r²SCAN+rVV10+SOC", "formation energy": "r²SCAN+rVV10+SOC"}, "in_general": "The crystal is relaxed with density functional theory in a plane-wave PAW code, using r²SCAN+rVV10, with spin. That is r²SCAN, a meta-GGA functional, with the nonlocal rVV10 term for dispersion forces. DFT starts from a learned potential's guess (PET-MAD or PET-OMat) where that lies near the starting structure, and from the starting structure too where the guess goes far. A few collinear magnetic orders are tried wherever a moment survives, and the relaxation keeps the starting symmetry unless such an order lowers it. All this is at 0 K, for perfectly ordered crystals, without zero-point energy, spin–orbit coupling or a Hubbard U.", "caveats": ["The edges weren't searched for, so the gap with spin–orbit coupling may be narrower."]}, "structure": {"cell": {"a": 6.193, "c": 36.598}, "sites": [["Na", "12c", 0, 0, 0.1662], ["Ta", "6b", 0, 0, 0], ["Ta", "18e", 0.3642, 0, 0.25], ["O", "12c", 0, 0, 0.0941], ["O", "18e", 0.751, 0, 0.25], ["O", "36f", 0.0309, 0.2783, 0.5306]], "relaxed_in": "r²SCAN+rVV10", "starting_structure": "a measured one from the Crystallography Open Database", "before_relaxation": {"space_group": "R-3c", "cell": {"a": 6.198, "c": 36.56}, "sites": [["Na", "12c", 0, 0, 0.1676], ["Ta", "6b", 0, 0, 0], ["Ta", "18e", 0.3661, 0, 0.25], ["O", "12c", 0, 0, 0.0939], ["O", "18e", 0.75, 0, 0.25], ["O", "36f", 0.0327, 0.2723, 0.5309]]}}, "values": {"volume_Å3_per_atom": 11.92, "density_g_per_cm3": 7.75, "formation_energy_eV_per_atom": -3.032, "cohesive_energy_eV_per_atom": 6.97, "band_gap_eV": 4.03, "least_direct_gap_eV": 4.14, "formation_energy_with_spin_orbit_eV_per_atom": -3.028, "band_gap_with_spin_orbit_eV": 3.9, "magnetic_order": "none"}, "measured": ["Measured at 293 K: a = 6.198 Å and c = 36.560 Å (Revue de Chimie Minerale 22, 817, 1985; COD 1518102). The relaxed volume is 0.1% smaller. In the measured cell, the relaxed fractional coordinates put every atom within 0.06 Å of its measured place."], "notes_on_the_results": {"notes": ["Relaxed Na₂Ta₄O₁₁: space group R-3c, 34 atoms in the primitive cell, 11.92 Å³ per atom, 7.75 g/cm³", "Neighbours: Na has 7 O (3 at 2.45, 1 at 2.64 and 3 at 2.70 Å). Ta1 has 6 O at 1.98 Å [TaO₆ octahedron]. Ta2 has 7 O (6 at 1.96 to 2.01 and 1 at 2.40 Å) [TaO₇ pentagonal bipyramid]. O1 has 3 Ta at 2.01 Å and 1 Na at 2.64 Å. O2 has 3 Ta (2 at 2.00 and 1 at 2.40 Å, the nearest two 156° apart). O3 has 2 Ta at 1.96 and 1.98 Å (134° apart) and 2 Na at 2.45 and 2.70 Å. The shortest Ta–Ta distance is 3.42 Å, Na–Ta 3.58 Å and Na–Na 3.58 Å.", "Formation energy: −3.032 eV per atom, from bcc Na (space group Im-3m), bcc Ta (space group Im-3m) and O₂ molecules.", "Magnetism: no moments survive from a start with parallel spins.", "Band gap (r²SCAN+rVV10): 4.03 eV, indirect, from Γ to the zone-boundary point k = (0, 0.5, 1). The least direct gap is 4.14 eV, at the zone-boundary point k = (0, 0.5, 1). Here k is in the reciprocal axes of the conventional cell.", "Band gap in r²SCAN+rVV10, with spin–orbit coupling: 3.90 eV, against 4.03 eV without it. The edges weren't searched for, so the gap with it may be narrower. With it the least direct gap is 4.08 eV.", "In r²SCAN+rVV10 the coupling raises the formation energy by 0.004 eV per atom, to −3.028."]}, "run_times": {"this_calculation": ["The learned potential PET-MAD, first guess at the structure, which DFT may not use (34 atoms): 15 s on 4 vCPUs (AMD EPYC).", "r²SCAN+rVV10 single point, 2 runs (34 atoms): 7 s (32 k-points, spin-polarised) and 10 s (100 k-points) on 16 vCPUs (AMD EPYC).", "r²SCAN+rVV10 single point (34 atoms, 25 k-points): 10 s on 4 vCPUs (Intel Xeon).", "r²SCAN+rVV10 relaxation (34 atoms, 32 k-points, 6 steps): 9 s on 16 vCPUs (AMD EPYC).", "r²SCAN+rVV10 single point with band energies, 3 runs (34 atoms, 32 k-points): from 8 s (bands at 39 k-points) to 16 s (bands at 21 k-points) on 16 vCPUs, summing to 33 s.", "r²SCAN+rVV10+SOC single point with band energies (34 atoms, 25 k-points, bands at 9 k-points): 19 s on 16 vCPUs (AMD EPYC).", "Together these used 22 vCPU-minutes."]}}